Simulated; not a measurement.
{"formula": "SrMnO(BO3)", "space_group": "Pnma", "property": "electric field gradients and quadrupole couplings", "method": {"name": "r²SCAN+U (U = 1.7 eV on Mn)", "program": "dft", "known_error": "In our tests on 74 crystals, none a known magnet or with a U, 83 quadrupole couplings lay typically 10% from the measured ones, but small ones can be far off, and in four salts with nearly degenerate d orbitals Fe's Mössbauer splittings were mostly 1.6 to 3 times too large."}, "notes": ["The gradients are for atoms at rest. Vzz is the tensor's principal value of largest size. A coupling is the size of eQVzz/h, for the isotope's tabulated quadrupole moment Q (Stone, IAEA, INDC(NDS)-0833, 2021). A site's number counts its element's sites in the structure's order.", "The gradients are those of the magnetic state, whose order, uneven filling of the orbitals or slight distortion can give a site a gradient or an asymmetry that the structure's symmetry forbids. Where it makes a site's atoms differ, the largest is given. An NQR line leaves out the hyperfine field of that order, which would split it.", "The remaining notes are on the crystal's structure and ground state.", "In our tests on oxides, the gap in r²SCAN with a U missed measured ones by 0.5 eV on average, and was about as often too wide as too narrow.", "r²SCAN+U can choose the wrong magnetic order, or give one to a crystal that really has none."], "caution": "Some of these results are doubtful; see the notes after them.", "values": {"sites": {"Sr": {"Vzz_1e21_V_per_m2": 7.83, "asymmetry": 0.43, "isotope": "87Sr", "quadrupole_coupling_size_MHz": 57.8, "highest_NQR_line_MHz": 9.48}, "Mn": {"Vzz_1e21_V_per_m2": -4.3, "asymmetry": 0.69, "isotope": "55Mn", "quadrupole_coupling_size_MHz": 34.3, "highest_NQR_line_MHz": 9.55}, "B": {"Vzz_1e21_V_per_m2": 2.66, "asymmetry": 0.11, "Vzz_axis": "at 89° to its shortest bond (to O)", "isotope": "11B", "quadrupole_coupling_size_MHz": 2.61, "highest_NQR_line_MHz": 1.31}, "O1": {"Vzz_1e21_V_per_m2": -6.37, "asymmetry": 0.48, "isotope": "17O", "quadrupole_coupling_size_MHz": 3.94, "highest_NQR_line_MHz": 1.14}, "O2": {"Vzz_1e21_V_per_m2": -5.18, "asymmetry": 0.92, "isotope": "17O", "quadrupole_coupling_size_MHz": 3.21, "highest_NQR_line_MHz": 0.858}, "O3": {"Vzz_1e21_V_per_m2": 6.3, "asymmetry": 0.81, "isotope": "17O", "quadrupole_coupling_size_MHz": 3.9, "highest_NQR_line_MHz": 1.06}}}, "structure": {"cell": {"a": 6.152, "b": 5.986, "c": 8.987}, "sites": [["Sr", "4c", 0.0143, 0.25, 0.3521], ["Mn", "4a", 0, 0, 0], ["B", "4c", 0.1936, 0.25, 0.7427], ["O", "4c", 0.1259, 0.25, 0.0889], ["O", "4c", 0.2323, 0.25, 0.5915], ["O", "8d", 0.1725, 0.0478, 0.8168]], "relaxed_in": "r²SCAN+U (U = 1.7 eV on Mn)", "starting_structure": "a calculated one from the Open Quantum Materials Database"}, "ground_state": {"method": "r²SCAN+U", "program": "dft", "energy_above_hull_meV_per_atom": 0, "magnetic_order": "ferromagnetic", "kind_of_order_is_decided_in_this_method": false}, "notes_on_the_results": {"notes": ["Among the atoms of B, Vzz lies along 2 different directions.", "By Löwdin's projections, B's p orbital along the axis of Vzz holds 0.54 electrons, and the two across it 0.64 each on average. These counts move charge from anions to cations, so they compare only between sites with like neighbours, and to about 0.03 electron. In our tests an imbalance of under 0.2 electron followed the gradient poorly.", "Where the asymmetry is near 1, Vzz's sign and axis say little.", "The remaining notes are on the crystal's structure and ground state.", "The magnetic order is undecided, since the lowest states are too close to rank with confidence.", "The gap depends on the order: in r²SCAN+U and on the same k-points, another state, with opposed spins and no net moment, has a gap that is 0.18 eV wider.", "The electrons with a U may settle in several states, and this is the lowest that a search found in this cell."]}, "run_times": {"this_property": ["r²SCAN+U single point with electric field gradients (28 atoms, 120 k-points, spin-polarised): 30 s on 16 vCPUs (AMD EPYC).", "r²SCAN+U single point (28 atoms, 120 k-points, spin-polarised): 58 s on 16 vCPUs (AMD EPYC).", "Together these used 23 vCPU-minutes."]}}